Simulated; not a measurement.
{"material": "amorphous Sc₀.₈Zr₀.₂O₁.₆ on monolayer WSe₂", "family": "amorphous insulators on monolayer channels", "design": {"channel": "WSe2", "host": "Sc", "guest": "Zr", "share": 0.2, "nitrogen": 0}, "what": "one periodic stack of amorphous Sc₀.₈Zr₀.₂O₁.₆ and monolayer WSe₂, with two interfaces", "formula": "Sc40W12Zr10H8O84Se24", "method": "A stack is periodic, with one perfect trigonal prismatic sheet of 12 formula units between the two faces of a film of the insulator. The film was melted and quenched alone by the learned potential PET-MAD, with every mass set to 25 u, and four hydrogens on each face, which extra anions balance (two H₂O in an oxide). Restraints kept it within 21 Å, the anions apart, and each hydrogen on an anion near its face. That potential, with D3's dispersion, laid the sheet on the film and set the stack's height. Then r²SCAN+rVV10 relaxed its atoms for up to about eight steps at Γ, and r²SCAN at one other k-point lined up the sheet and the film's middle by the potentials at their atoms. The insulator's edges are medians over 6 cells of the glass alone, which PET-MAD quenched and r²SCAN relaxed. They are from PBE0 with 1/ε∞ of exact exchange, in one snapshot of PET-MAD's zero-point and 300 K vibrations. The sheet is cut from the 2H crystal, as r²SCAN+rVV10 relaxes that. Its edges are the free sheet's in HSE06, each moved as spin–orbit coupling moves r²SCAN's. The code is our DFT code, but for the crystal, the spin–orbit shifts and the glass's ε∞, which are VASP's.", "check_against_measurements": {"summary": "This method failed its check, against 20 barriers for holes by photoemission on MoS₂ and WS₂ of one or more layers. A change of insulator was 1.31 eV off (root mean square), where 0.5 was allowed and predicting no change gives 1.28. The values were 1.0 eV off, and the worst, one each of TiO₂ and ZnO, 2.5 eV. Three changes of channel on silica were 0.95 eV off, against 0.57. Six conduction edges by internal photoemission were from 0.4 eV too low to 1.4 eV too high. These figures are from before hydrogen was tethered to the anions in the melt. The channel's gap, which the barrier for electrons subtracts, is unchecked, as are the density, the permittivity and the bonds.", "properties": {}}, "caveats": ["The barriers rest on the dipoles of the film's faces, which the potential and the assumed amount of hydrogen set, and the standard errors leave that out. The potential feels no long-range field, and nothing keeps a film unpolarised. So a stack's barriers are for the film's middle, between faces whose own can differ by 2 eV. An insulator that is grown on a sheet may meet it quite differently, and its screening of the sheet's gap isn't included.", "A stack has a gap if r²SCAN gives it over 0.3 eV at its one k-point. The others are averaged in, and the mean is unsound if they are the majority.", "By our own rule, a cell is partly crystallised if its cations' strongest Bragg peak is over half a perfect crystal's. Glassy ones have 0.15 to 0.4 of it, and some lie between.", "The hybrid's gaps of these glasses can miss those of real films by about 2 eV either way. Silica's is 9.9 eV against a measured 8.9 (Afanas'ev and Stesmans, 2000).", "The quick quench leaves defects in some films, such as molecules of water, or silicon with under four anions."], "this_stack": {"electron_barrier_ev": 1.851, "hole_barrier_ev": 2.134, "r2scan_gap_at_one_k_point_ev": 2.27}, "mean_of_all_stacks": {"electron_barrier_ev": 1.737, "hole_barrier_ev": 2.249, "percent_with_a_gap": 100.0}, "partly_crystallised": false, "strongest_bragg_peak_of_the_cations": 0.316, "closest_pair_across_without_hydrogen": {"atoms": "Se–O", "angstrom": 2.98}, "hydrogens_on_no_anion": 0, "quench_ps": 14.1, "structure_from_learned_potential": {"lattice_angstrom": [[11.424, 0.0, 0.0], [-5.712, 9.894, 0.0], [0.0, 0.0, 25.204]], "sites_fractional": [["W", 0.1615, 0.671, 0.0604], ["Se", 0.8285, 0.3378, 0.9938], ["Se", 0.8283, 0.3379, 0.1263], ["W", 0.33, 0.0042, 0.0597], ["Se", 0.9949, 0.6706, 0.9939], ["Se", 0.9946, 0.6713, 0.1263], ["W", 0.1624, 0.1728, 0.06], ["Se", 0.8279, 0.8377, 0.9946], ["Se", 0.8283, 0.8374, 0.1257], ["W", 0.3269, 0.504, 0.0615], ["Se", 0.995, 0.1714, 0.9943], ["Se", 0.9949, 0.172, 0.1255], ["W", 0.4942, 0.8386, 0.0609], ["Se", 0.1624, 0.5047, 0.9945], ["Se", 0.16, 0.5043, 0.1272], ["W", 0.4953, 0.3384, 0.0607], ["Se", 0.162, 0.0049, 0.9942], ["Se", 0.1636, 0.0045, 0.1242], ["W", 0.6615, 0.6709, 0.0605], ["Se", 0.3292, 0.3396, 0.9947], ["Se", 0.3281, 0.3371, 0.1268], ["W", 0.8281, 0.0046, 0.0604], ["Se", 0.4928, 0.6707, 0.9962], ["Se", 0.4953, 0.6718, 0.1269], ["W", 0.6623, 0.1714, 0.0603], ["Se", 0.3285, 0.837, 0.9939], ["Se", 0.3276, 0.8381, 0.1266], ["W", 0.8285, 0.5041, 0.0602], ["Se", 0.4963, 0.1727, 0.9948], ["Se", 0.4954, 0.1709, 0.1263], ["W", 0.9945, 0.8368, 0.0598], ["Se", 0.6615, 0.5046, 0.9946], ["Se", 0.6624, 0.5049, 0.1264], ["W", 0.9949, 0.3389, 0.0602], ["Se", 0.6614, 0.0038, 0.9944], ["Se", 0.6621, 0.0051, 0.1266], ["O", 0.9007, 0.1583, 0.752], ["O", 0.4401, 0.6003, 0.6902], ["O", 0.537, 0.6093, 0.7902], ["O", 0.9715, 0.0633, 0.4984], ["O", 0.6665, 0.928, 0.522], ["Sc", 0.9445, 0.6037, 0.4583], ["O", 0.026, 0.6641, 0.7434], ["O", 0.9899, 0.7338, 0.3276], ["O", 0.7643, 0.5847, 0.6198], ["O", 0.0157, 0.7963, 0.4379], ["Sc", 0.0003, 0.9009, 0.5009], ["Sc", 0.7786, 0.951, 0.5934], ["Sc", 0.6936, 0.6568, 0.4447], ["Sc", 0.256, 0.4476, 0.6663], ["Sc", 0.4597, 0.4483, 0.7434], ["Zr", 0.8076, 0.057, 0.4651], ["O", 0.5059, 0.0774, 0.76], ["Sc", 0.0168, 0.578, 0.3409], ["O", 0.9982, 0.0029, 0.2213], ["Zr", 0.7022, 0.3947, 0.6568], ["O", 0.1005, 0.0505, 0.3428], ["O", 0.6754, 0.8363, 0.7212], ["Sc", 0.7048, 0.6926, 0.6838], ["O", 0.6928, 0.0359, 0.4003], ["O", 0.8459, 0.8225, 0.8014], ["O", 0.2719, 0.4202, 0.5726], ["Zr", 0.655, 0.8542, 0.3582], ["Sc", 0.1442, 0.4164, 0.3018], ["Sc", 0.0903, 0.2287, 0.5443], ["O", 0.9037, 0.8093, 0.6999], ["Sc", 0.5218, 0.0468, 0.4012], ["Sc", 0.4916, 0.7434, 0.7573], ["Zr", 0.9523, 0.023, 0.2937], ["O", 0.3596, 0.7443, 0.8123], ["O", 0.8008, 0.8299, 0.3145], ["O", 0.2028, 0.8582, 0.8085], ["O", 0.5465, 0.4527, 0.5586], ["O", 0.0138, 0.2211, 0.3028], ["O", 0.474, 0.7915, 0.4063], ["Sc", 0.0207, 0.8259, 0.778], ["Sc", 0.5506, 0.2553, 0.8121], ["O", 0.8913, 0.1713, 0.5841], ["Sc", 0.5975, 0.3577, 0.3807], ["Sc", 0.3983, 0.935, 0.8161], ["O", 0.7736, 0.0311, 0.3083], ["O", 0.6113, 0.9434, 0.8121], ["O", 0.561, 0.6564, 0.5014], ["O", 0.9481, 0.2317, 0.4137], ["O", 0.172, 0.928, 0.5352], ["Sc", 0.46, 0.7559, 0.6357], ["Sc", 0.8855, 0.1864, 0.6663], ["O", 0.4605, 0.0999, 0.867], ["O", 0.1958, 0.057, 0.4364], ["Sc", 0.853, 0.4738, 0.7928], ["O", 0.3063, 0.5698, 0.4814], ["O", 0.7392, 0.2743, 0.8108], ["O", 0.3068, 0.9107, 0.3807], ["Sc", 0.0276, 0.9357, 0.641], ["O", 0.6361, 0.7496, 0.6158], ["O", 0.8939, 0.8596, 0.5777], ["Sc", 0.2342, 0.8247, 0.5783], ["O", 0.1405, 0.1255, 0.593], ["O", 0.4002, 0.01, 0.6011], ["O", 0.0548, 0.5451, 0.4152], ["O", 0.2225, 0.6022, 0.6296], ["Sc", 0.2169, 0.2177, 0.3938], ["Sc", 0.5761, 0.0432, 0.5494], ["O", 0.7077, 0.1664, 0.69], ["O", 0.2336, 0.3527, 0.7481], ["Sc", 0.2006, 0.5569, 0.55], ["O", 0.0735, 0.0233, 0.7614], ["Sc", 0.6861, 0.6539, 0.5631], ["O", 0.4011, 0.3102, 0.3659], ["O", 0.6612, 0.687, 0.8998], ["O", 0.0721, 0.7406, 0.6293], ["O", 0.6106, 0.6466, 0.3746], ["Sc", 0.7807, 0.6504, 0.3321], ["Sc", 0.8725, 0.9569, 0.7436], ["O", 0.6313, 0.4953, 0.7042], ["O", 0.0918, 0.6543, 0.5296], ["O", 0.5124, 0.2305, 0.6648], ["O", 0.9391, 0.3957, 0.3126], ["O", 0.9046, 0.0214, 0.6613], ["O", 0.9251, 0.6558, 0.839], ["O", 0.8328, 0.6855, 0.5069], ["O", 0.0466, 0.3614, 0.6777], ["O", 0.668, 0.4562, 0.8153], ["O", 0.2225, 0.3062, 0.4701], ["O", 0.2305, 0.4141, 0.3699], ["O", 0.4274, 0.8465, 0.6977], ["O", 0.4787, 0.6961, 0.3079], ["Sc", 0.2383, 0.1713, 0.7323], ["Zr", 0.8349, 0.2104, 0.3473], ["Sc", 0.3265, 0.0509, 0.4841], ["O", 0.6195, 0.4753, 0.311], ["O", 0.1842, 0.5612, 0.7324], ["Zr", 0.5996, 0.3327, 0.5108], ["O", 0.6615, 0.2278, 0.3579], ["Sc", 0.3481, 0.7713, 0.3476], ["Sc", 0.1252, 0.4175, 0.4381], ["O", 0.3159, 0.4357, 0.2647], ["Sc", 0.7112, 0.1231, 0.7703], ["Sc", 0.1259, 0.9027, 0.3775], ["O", 0.7674, 0.868, 0.4284], ["O", 0.846, 0.4348, 0.7117], ["Sc", 0.7071, 0.6478, 0.8312], ["Sc", 0.4698, 0.7761, 0.4865], ["O", 0.2257, 0.0365, 0.6713], ["O", 0.5165, 0.2008, 0.4446], ["Sc", 0.8565, 0.3185, 0.5489], ["O", 0.7325, 0.1731, 0.497], ["Zr", 0.0506, 0.5686, 0.6786], ["O", 0.3788, 0.7612, 0.5599], ["O", 0.3319, 0.3147, 0.6666], ["O", 0.4035, 0.2641, 0.7753], ["Sc", 0.9274, 0.6224, 0.5744], ["Sc", 0.1626, 0.6572, 0.7958], ["Sc", 0.0683, 0.359, 0.762], ["O", 0.0217, 0.4627, 0.8147], ["O", 0.607, 0.9703, 0.6198], ["O", 0.393, 0.2088, 0.534], ["O", 0.6553, 0.2573, 0.5783], ["Sc", 0.4537, 0.49, 0.3295], ["O", 0.5531, 0.4452, 0.4561], ["O", 0.1921, 0.6194, 0.3104], ["O", 0.9096, 0.458, 0.613], ["Zr", 0.3353, 0.1789, 0.6155], ["O", 0.5141, 0.9432, 0.3225], ["O", 0.8126, 0.4538, 0.5105], ["O", 0.7877, 0.5487, 0.4001], ["O", 0.4474, 0.9588, 0.4846], ["Zr", 0.5083, 0.044, 0.6736], ["Zr", 0.398, 0.4525, 0.5066], ["O", 0.0447, 0.3803, 0.5161], ["H", 0.073, 0.0018, 0.2043], ["H", 0.5599, 0.9953, 0.2917], ["H", 0.4718, 0.7057, 0.2703], ["H", 0.3252, 0.401, 0.2311], ["H", 0.4583, 0.1078, 0.9051], ["H", 0.569, 0.6388, 0.9116], ["H", 0.9509, 0.6663, 0.8758], ["H", 0.6397, 0.9128, 0.8426]]}, "structure_after_r2scan": {"lattice_angstrom": [[11.424, 0.0, 0.0], [-5.712, 9.894, 0.0], [0.0, 0.0, 25.204]], "sites_fractional": [["W", 0.1362, 0.652, 0.0544], ["Se", 0.8021, 0.3184, 0.9877], ["Se", 0.803, 0.3192, 0.1208], ["W", 0.3026, 0.984, 0.0543], ["Se", 0.969, 0.6518, 0.988], ["Se", 0.9686, 0.652, 0.1202], ["W", 0.1356, 0.1522, 0.0544], ["Se", 0.802, 0.8182, 0.9871], ["Se", 0.8023, 0.8185, 0.1204], ["W", 0.3018, 0.4852, 0.0553], ["Se", 0.9693, 0.1519, 0.9878], ["Se", 0.9685, 0.1521, 0.1203], ["W", 0.469, 0.8184, 0.0545], ["Se", 0.1365, 0.4854, 0.9882], ["Se", 0.1342, 0.4847, 0.1211], ["W", 0.4694, 0.3207, 0.055], ["Se", 0.1362, 0.9857, 0.9879], ["Se", 0.1369, 0.9846, 0.1193], ["W", 0.636, 0.6527, 0.054], ["Se", 0.3025, 0.3196, 0.9886], ["Se", 0.3015, 0.318, 0.1213], ["W", 0.8026, 0.9846, 0.0539], ["Se", 0.4673, 0.6509, 0.9886], ["Se", 0.4699, 0.6524, 0.1211], ["W", 0.6375, 0.1523, 0.0547], ["Se", 0.303, 0.8182, 0.9879], ["Se", 0.3025, 0.8181, 0.1209], ["W", 0.8016, 0.4847, 0.0541], ["Se", 0.47, 0.1536, 0.9902], ["Se", 0.4697, 0.1521, 0.1206], ["W", 0.9683, 0.8187, 0.0539], ["Se", 0.6352, 0.4861, 0.9876], ["Se", 0.6367, 0.4868, 0.1208], ["W", 0.9686, 0.3186, 0.0541], ["Se", 0.6356, 0.9848, 0.988], ["Se", 0.6365, 0.985, 0.1207], ["O", 0.907, 0.1647, 0.7529], ["O", 0.4438, 0.6031, 0.6897], ["O", 0.5279, 0.6014, 0.7904], ["O", 0.9761, 0.0632, 0.5023], ["O", 0.6737, 0.9287, 0.5235], ["Sc", 0.9487, 0.6044, 0.4613], ["O", 0.0371, 0.6721, 0.7453], ["O", 0.9942, 0.7355, 0.3297], ["O", 0.7662, 0.5832, 0.6224], ["O", 0.0212, 0.7969, 0.4403], ["Sc", 0.0079, 0.9026, 0.5034], ["Sc", 0.7898, 0.9564, 0.5944], ["Sc", 0.6995, 0.6588, 0.4463], ["Sc", 0.2609, 0.4499, 0.6648], ["Sc", 0.4615, 0.45, 0.7392], ["Zr", 0.8154, 0.0562, 0.4654], ["O", 0.522, 0.0937, 0.758], ["Sc", 0.0188, 0.5781, 0.3436], ["O", 0.9958, 0.0014, 0.2194], ["Zr", 0.7154, 0.396, 0.6625], ["O", 0.1032, 0.0511, 0.3434], ["O", 0.6828, 0.8279, 0.7256], ["Sc", 0.7205, 0.695, 0.6861], ["O", 0.6987, 0.0376, 0.4012], ["O", 0.8532, 0.8136, 0.8059], ["O", 0.2765, 0.4245, 0.5745], ["Zr", 0.6594, 0.8561, 0.359], ["Sc", 0.1484, 0.419, 0.303], ["Sc", 0.0963, 0.2314, 0.5465], ["O", 0.9168, 0.8168, 0.7037], ["Sc", 0.5284, 0.0492, 0.4036], ["Sc", 0.4937, 0.7443, 0.7575], ["Zr", 0.9565, 0.0245, 0.2932], ["O", 0.3713, 0.7542, 0.8153], ["O", 0.8054, 0.8318, 0.3152], ["O", 0.2255, 0.8788, 0.8021], ["O", 0.5492, 0.4554, 0.5601], ["O", 0.0189, 0.2224, 0.3027], ["O", 0.4794, 0.7956, 0.4077], ["Sc", 0.0339, 0.834, 0.7795], ["Sc", 0.5668, 0.281, 0.8176], ["O", 0.9023, 0.1766, 0.5868], ["Sc", 0.6013, 0.36, 0.3836], ["Sc", 0.4162, 0.9488, 0.8126], ["O", 0.7787, 0.0329, 0.3093], ["O", 0.6264, 0.9576, 0.8086], ["O", 0.5673, 0.6594, 0.5033], ["O", 0.956, 0.2306, 0.4146], ["O", 0.1798, 0.931, 0.5375], ["Sc", 0.4719, 0.7627, 0.6365], ["Sc", 0.8957, 0.1915, 0.6683], ["O", 0.4746, 0.1111, 0.8654], ["O", 0.1958, 0.0577, 0.4388], ["Sc", 0.871, 0.4919, 0.7984], ["O", 0.3117, 0.5729, 0.4826], ["O", 0.748, 0.2917, 0.8121], ["O", 0.312, 0.9147, 0.3836], ["Sc", 0.0357, 0.9404, 0.6435], ["O", 0.6473, 0.7559, 0.6187], ["O", 0.9023, 0.8603, 0.5806], ["Sc", 0.2398, 0.826, 0.5812], ["O", 0.1467, 0.1298, 0.5962], ["O", 0.4055, 0.0118, 0.6037], ["O", 0.0574, 0.5447, 0.4178], ["O", 0.2284, 0.6089, 0.6305], ["Sc", 0.2182, 0.219, 0.3953], ["Sc", 0.5843, 0.0451, 0.55], ["O", 0.7216, 0.1866, 0.6884], ["O", 0.2395, 0.3535, 0.7475], ["Sc", 0.2063, 0.5607, 0.5509], ["O", 0.078, 0.0312, 0.7657], ["Sc", 0.6909, 0.6566, 0.5653], ["O", 0.4046, 0.3122, 0.3683], ["O", 0.6233, 0.7461, 0.8875], ["O", 0.0771, 0.7447, 0.6318], ["O", 0.6147, 0.6481, 0.3761], ["Sc", 0.7842, 0.6524, 0.3334], ["Sc", 0.8765, 0.9588, 0.748], ["O", 0.6478, 0.4993, 0.7108], ["O", 0.0953, 0.6561, 0.5322], ["O", 0.5211, 0.237, 0.6647], ["O", 0.945, 0.3969, 0.3144], ["O", 0.9079, 0.0213, 0.6644], ["O", 0.991, 0.6756, 0.8419], ["O", 0.8378, 0.6871, 0.5094], ["O", 0.0559, 0.3689, 0.6791], ["O", 0.6919, 0.4818, 0.8313], ["O", 0.2271, 0.3081, 0.4717], ["O", 0.2329, 0.4136, 0.3715], ["O", 0.4417, 0.854, 0.6996], ["O", 0.481, 0.698, 0.3099], ["Sc", 0.2462, 0.1735, 0.7359], ["Zr", 0.84, 0.211, 0.3488], ["Sc", 0.3311, 0.0531, 0.4849], ["O", 0.6233, 0.4773, 0.3128], ["O", 0.1949, 0.5698, 0.7354], ["Zr", 0.6024, 0.3361, 0.5141], ["O", 0.6682, 0.2308, 0.361], ["Sc", 0.3527, 0.7753, 0.3496], ["Sc", 0.1295, 0.4191, 0.4397], ["O", 0.3212, 0.4387, 0.2662], ["Sc", 0.7223, 0.1426, 0.7707], ["Sc", 0.1292, 0.9042, 0.3793], ["O", 0.7728, 0.8681, 0.4292], ["O", 0.861, 0.4432, 0.7174], ["Sc", 0.6897, 0.6601, 0.836], ["Sc", 0.4769, 0.7791, 0.488], ["O", 0.2325, 0.0412, 0.6747], ["O", 0.5233, 0.204, 0.4475], ["Sc", 0.8612, 0.3196, 0.5503], ["O", 0.7445, 0.1729, 0.4981], ["Zr", 0.0605, 0.5747, 0.6816], ["O", 0.3874, 0.7664, 0.5614], ["O", 0.3428, 0.3208, 0.6677], ["O", 0.4183, 0.2764, 0.7769], ["Sc", 0.9316, 0.6238, 0.5777], ["Sc", 0.1722, 0.6685, 0.8003], ["Sc", 0.0783, 0.3667, 0.7634], ["O", 0.0328, 0.4669, 0.8168], ["O", 0.6191, 0.9771, 0.6216], ["O", 0.3962, 0.21, 0.5358], ["O", 0.6584, 0.252, 0.5773], ["Sc", 0.458, 0.4915, 0.3314], ["O", 0.5577, 0.4482, 0.4575], ["O", 0.1958, 0.6208, 0.3145], ["O", 0.9117, 0.4588, 0.6163], ["Zr", 0.3426, 0.1808, 0.6175], ["O", 0.5195, 0.9468, 0.3243], ["O", 0.8162, 0.455, 0.5129], ["O", 0.7926, 0.5515, 0.4019], ["O", 0.4549, 0.962, 0.4857], ["Zr", 0.5203, 0.0523, 0.6741], ["Zr", 0.4029, 0.4554, 0.5076], ["O", 0.0505, 0.3835, 0.5178], ["H", 0.0578, 0.9727, 0.2075], ["H", 0.565, 1.0, 0.2937], ["H", 0.4716, 0.705, 0.2722], ["H", 0.3267, 0.3946, 0.2345], ["H", 0.4554, 0.1074, 0.9027], ["H", 0.5274, 0.7136, 0.8831], ["H", 0.9876, 0.6848, 0.8797], ["H", 0.6477, 0.9238, 0.8404]]}, "definitions": "The barrier for holes is the channel's valence edge less the insulator's, and that for electrons is the insulator's conduction edge less the channel's. By our own rule, the glass's valence edge passes over one filled level for every 20 anions, which in oxides usually puts it 0.2 to 0.7 eV under the highest, and with nitrogen can put it further. Its conduction edge passes over up to as many empty levels that are spread over fewer than ten atoms.", "run_times": ["r²SCAN and HSE06 on the channel in our DFT code, 2 runs (3 to 12 atoms): 24 to 45 s each on 16 vCPUs (AMD EPYC, Intel Xeon).", "melt, quench and vibrations of the glass with PET-MAD, 6 runs (104 atoms): 4,457 to 4,699 s each on 4 vCPUs (AMD EPYC).", "r²SCAN relaxation of the glass in our DFT code, 6 runs (104 atoms): 127 to 470 s each on 16 vCPUs (AMD EPYC, Intel Xeon).", "levels of the glass in our DFT code, once with HSE06 and twice with dielectric-dependent PBE0, 6 runs (104 atoms): 220 to 714 s each on 16 vCPUs (AMD EPYC, Intel Xeon).", "melt and quench of the film with PET-MAD, 16 runs (142 atoms): 1,875 to 2,496 s each on 4 vCPUs (AMD EPYC).", "relaxation of the sheet on the film with PET-MAD and D3, 16 runs (178 atoms): 267 to 753 s each on 4 vCPUs (AMD EPYC, Intel Xeon).", "r²SCAN+rVV10 relaxation of the stack in our DFT code, 16 runs (178 atoms): 90 to 401 s each on 16 vCPUs (AMD EPYC, Intel Xeon)."]}